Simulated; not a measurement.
{"formula": "Rb2HfI2Cl4", "space_group": "I4/mmm", "property": "effective masses", "method": {"name": "r²SCAN+rVV10 without spin–orbit coupling or phonons, as the bare bands' conductivity masses, averaged over each edge's carriers at 300 K", "program": "The DFT code and BoltzTraP2 26.3.1", "known_error": "In our tests against HSE06 with spin–orbit coupling, r²SCAN's mean masses were 8% off for the electrons of 12 semiconductors and 13% off for the holes of nine, which were mostly too light."}, "notes": ["A carrier's mass is the harmonic mean over directions.", "The distance to the next band is the least at one k-point, among the states within 0.1 eV of the edge.", "Spin–orbit coupling on its heavy atoms can change the masses markedly.", "Spin–orbit coupling splits a degenerate valence top, and can make the holes' density-of-states mass lighter.", "The remaining notes are on the crystal's structure and ground state.", "The gap of a halide in r²SCAN+rVV10 is typically 25 to 35% too narrow, by our tests.", "With spin–orbit coupling a gap in r²SCAN+rVV10 is usually too narrow, so it needn't be nearer the real one than the gap without."], "values": {"electron_mass_mₑ": 1.6, "electron_masses_by_direction_mₑ": {"in the ab plane": 2.3, "along c": 0.95}, "electron_density_of_states_mass_mₑ": 5.2, "effective_density_of_conduction_states_at_300_K_per_cm3": 3e+20, "conduction_bottom_at": "Γ", "distance_to_the_next_conduction_band_eV": 0.0, "hole_mass_mₑ": 1.6, "hole_masses_by_direction_mₑ": {"in the ab plane": 2.5, "along c": 0.89}, "hole_density_of_states_mass_mₑ": 2.8, "effective_density_of_valence_states_at_300_K_per_cm3": 1.2e+20, "valence_top_at": "Γ", "distance_to_the_next_valence_band_eV": 0.0}, "structure": {"cell": {"a": 7.471, "c": 10.726}, "sites": [["Rb", "4d", 0, 0.5, 0.25], ["Hf", "2a", 0, 0, 0], ["I", "4e", 0, 0, 0.2668], ["Cl", "8h", 0.2308, 0.2308, 0]], "relaxed_in": "r²SCAN+rVV10", "starting_structure": "a calculated one from the Alexandria database"}, "ground_state": {"method": "r²SCAN+rVV10", "program": "dft", "energy_above_hull_meV_per_atom": 20, "magnetic_order": "none"}, "notes_on_the_results": {"notes": ["Two bands meet at the conduction bottom, to within 5 meV.", "Two bands meet at the valence top, to within 5 meV."]}, "run_times": {"this_property": ["r²SCAN+rVV10 single point with band energies, 3 runs (9 atoms, 3×3×3 k-mesh): from 8 s (bands at 1 k-point) to 20 s (bands at 50 k-points) on 4 vCPUs (Intel Xeon), summing to 46 s.", "r²SCAN+rVV10 single point with band energies, 4 runs (9 atoms, 3×3×3 k-mesh): from 17 s (bands at 250 k-points) to 26 s (bands at 320 k-points) on 16 vCPUs (Intel Xeon), summing to 83 s.", "BoltzTraP2, band interpolation and Boltzmann transport (9 atoms, 8 bands, 448 irreducible k-points): 13 s on 4 vCPUs (AMD EPYC).", "Together these used 26 vCPU-minutes."]}}